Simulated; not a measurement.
{"formula": "V3Sb", "space_group": "Pm-3n", "property": "surface energy and work function", "of": {"face": "(1 0 0)", "termination": "half a plane of V, with V2Sb at 1.23 Å beneath it as cut"}, "method": {"name": "r²SCAN on a slab", "program": "dft", "known_error": "In our r²SCAN tests, work functions were 0.2 eV too low on average and up to 0.7 (37 faces of 16 crystals), and five elements' mean surface energies within 21% of measurement; compounds' are untested."}, "notes": ["The surface stress is rough: in our test on one face of a metal, it went from 0.8 to 1.9 N/m with the mesh and the thickness.", "The cut leaves half of one plane on each side, and a face that ends in a whole plane can have very different values.", "The cut breaks 37.4 V–V (2.45 to 3.00 Å) and 24.9 V–Sb (2.74 Å) bonds per nm², for the two new faces together.", "The slab is bare and stoichiometric. A learned potential (PET-OMat) chose its cut and starting positions, from which r²SCAN relaxed it. A reconstruction may have been missed, and no other thickness was tried.", "The values leave out spin–orbit coupling."], "values": {"surface_energy_J_per_m2": 2.23, "work_function_eV": 3.86, "tensile_surface_stress_averaged_over_directions_N_per_m": 2.5, "outer_atoms_move_out_from_slab_middle_A": {"V": -0.28}}, "structure": {"cell": {"a": 4.905}, "sites": [["V", "6c", 0.25, 0, 0.5], ["Sb", "2a", 0, 0, 0]], "relaxed_in": "r²SCAN", "starting_structure": "a measured one from the Crystallography Open Database", "slab": {"atoms": 48, "thickness_A": 14.7, "surface_cell": {"a": 6.94, "b": 6.94, "gamma": 90.0}}}, "ground_state": {"method": "r²SCAN", "program": "dft", "energy_above_hull_meV_per_atom": 0, "magnetic_order": "none"}, "notes_on_the_results": {"notes": ["Another cut of this face gives 2.3 J/m², as the mean of its two sides."]}, "run_times": {"this_property": ["The learned potential PET-OMat, first guess at the structure, which DFT may not use (8 atoms): 7 s on 4 vCPUs (AMD EPYC).", "The learned potential PET-OMat, screening and relaxations of candidate slabs, 3 runs (at most 112 atoms): from 38 s (1 face) to 2.8 min (8 faces) on 16 vCPUs (AMD EPYC), summing to 4.2 min.", "r²SCAN relaxation in a fixed cell, 2 runs (cell with vacuum, 7 steps): 64 s (24 atoms, 48 k-points) and 91 s (48 atoms, 30 k-points) on 16 vCPUs.", "r²SCAN relaxation in a fixed cell (24 atoms, 64 k-points, cell with vacuum, 7 steps): 5 s on one H100 GPU.", "r²SCAN relaxation in a fixed cell, 2 runs (cell with vacuum, 6 steps): 2.5 min (24 atoms, 48 k-points) and 2.9 min (48 atoms, 36 k-points) on 4 vCPUs.", "r²SCAN single point, 3 runs (cell with vacuum): from 30 s (24 atoms, 144 k-points) to 62 s (24 atoms, 96 k-points) on 16 vCPUs (AMD EPYC), summing to 2.4 min.", "r²SCAN single point, 5 runs: from 28 s (8 atoms, 1,824 k-points) to 2.8 min (8 atoms, 1,848 k-points) on 4 vCPUs, summing to 5.6 min.", "r²SCAN single point (48 atoms, 64 k-points, cell with vacuum): 4 s on one H100 GPU.", "Together these used 3.2 vCPU-hours and 9 s of an H100.", "These runs were for 5 cuts of its faces together."]}}